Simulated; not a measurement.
{"what": "the Si 2p and N 1s XPS lines at a defect", "defect": "a dangling bond on Si, backed by two N and one O", "place": "1.9 Å into the amorphous Si₄O₅N₂ from interface 1, Si(001) under Si₄O₅N₂", "stack": "Si₄O₅N₂ on Si(001)", "model": "The clean cell has 236 atoms and is 11.5 × 11.5 Å in the plane. It repeats 18 Å of Si and 11 Å of amorphous Si₄O₅N₂, with no vacuum. In the plane the Si has r²SCAN's lattice constant (a = 5.444 Å). The film is one small, fully bonded network of about 2.4 g/cm³, which stands in for the glass. The channel's atoms with one, two and three bonds to O or N number 4, 4 and 1 at interface 1, and 4, 5 and 3 at interface 2. The cell is one of 48 networks that were annealed by switching bonds under a model of springs, with six H atoms on chosen sorts of site. The learned potential PET-MAD relaxed the lowest, and r²SCAN chose among eight for a low energy, a clean gap, a small field in the channel and a usual density. The cell was aged until 47 anneals and pushes with PET-MAD proposed nothing that r²SCAN put 0.01 eV lower. r²SCAN then relaxed its atoms and its period. A real interface has many local structures, and this is only one.", "method": "XPS binding energies by ΔSCF in VASP 6.6.1, with plane waves to 420 eV and PAW potentials, in the screened hybrid HSE06, the meta-GGA r²SCAN and the GGA PBEsol, each self-consistent. A binding energy is the total energy with one core electron taken from one atom, less the ground state's, with the atoms held. The valence electrons relax about the hole. The hole is spherical and has no spin, and the other core electrons are frozen, so there are no multiplets, spin–orbit splittings, satellites or widths. The structures were relaxed beforehand in our DFT code's HSE06. The runs have the one k-point (¼, ¼, ¼). The electron leaves the cell, and the hole's periodic images are removed by this study's own solution of Komsa and Pasquarello's model, with the layers' calculated optical permittivities. That leaves a lone hole at its nearest interface, with the thick layer on each side going on for ever, and with any layer of under 8.5 Å between them as it is. No layer has free carriers. The defect has the lowest form that a search found near its site, from starts that were built by rule or proposed by learned potentials. It's named as it was built, and its bonds show what it became. Only a few of the added and near atoms have a hole. Most near ones were picked for a bond to an added atom or for the largest change of their potential in our DFT code, so they aren't typical. Each charge has the spin that a search for lower electronic states found in our DFT code, and keeps it with the hole. Of the charges that stayed at the defect, those given are up to three that HSE06 has lowest as the Fermi level crosses the gap of Si, with the one at its top, and the neutral one of a bare O vacancy. None under −4 was tried, and those over +4 only for some impurities and added protons. The defect's own images are removed by that model too, with static permittivities, and its cell is lined up with the clean stack at the far atoms. The PAW files are H, N, O and Si_GW. VASP's warning from BRMIX comes once, as a charged cell's run starts from neutral atoms' densities, and is harmless there. Where mixing didn't settle, a run went on by direct minimisation, and any error from FEXCP is that first try's.", "known_errors": "Against measurements, this study's HSE06 values (r²SCAN's at metals) were off on average by 0.32 eV (28.4%) in 55 shifts of atoms at interfaces or defects (with the right sign in 50 of the 51 of 0.3 eV or more), 0.33 eV (12.1%) in 16 shifts between layers (with the right sign in 16 of the 16 of 0.3 eV or more) and 0.42 eV (42% of a typical shift of 1 eV) in 38 lines counted from another element's or from a metal's Fermi level. Our marks are 25% with nine right signs in ten for each of the first two groups, and 0.5 eV for the third. By those, the first misses. Without GeO₂'s values, whose miss led us to change Ge's PAW file, the first group was 0.29 eV (26.6%) off, and the first misses. 49 more measured values have no calculated one. A measured peak's assignment to a bonding is itself often inferred, and some were measured on another shell, as Ga's and Ge's 3d. Of the shifts in the first two groups, Si's 36 were 0.20 eV (10.8%) off. As a test of the frozen core, HSE06's shifts between gas molecules were set against all-electron ΔSCF in PySCF: Si 2p was, on average over 5 shifts, 0.26 eV (12%) too large; N 1s was, on average over 5 shifts, 0.07 eV (2%) off. In r²SCAN, a cell of twice the area moved six shifts in three clean stacks by up to 0.04 eV (4% of a shift of 1 eV), and a 4 × 4 mesh of k-points by up to 0.01. A shift between two layers includes this model's interface dipole. Its error can only be judged from the band offsets, which have the functional's own error too. Over this study's defects the size checks average 0.02, 0.03 and 0.07 eV at charges 0, ±1 and ±2 (about 9, 3 and 6% of the initial-state changes), though far-reaching forms have none. At ±3 and ±4, where few have one, the correction for the defect's images averages 0.4 eV (25%). No higher charge has one, so those are the least sure. ", "notes": ["No value is given where the far atoms' levels don't move as a lone hole would move them, so that its images can't be removed. That is so in PBEsol for Si149 in charge +1."], "conventions": "A shift is positive where the binding energy is higher, and counts from a layer's mean line in the clean stack: Si 2p from that of the Si and N 1s from that of the amorphous Si₄O₅N₂. A mean line is that of the layer's regular inner atoms, with their mean initial state and the mean screening of up to three of them. A shift's initial-state part is that of the core's Kohn–Sham level in the ground state, and its final-state part is the rest, which comes from how the hole is screened. Each binding energy is calculated as a difference from the same line in a gas, and put on an absolute scale by the measured Si 2p at 107.3 eV in SiH₄ (as given in Ozaki, arXiv:1607.05544, 2016) and N 1s at 405.56 eV in NH₃ (as given in Huang, J. Chem. Theory Comput., 20, 7990, 2024). A shift uses no measured value. The valence edge of Si is its bulk's, at the layer's middle in the clean stack, in each functional's own bands, and a crystal's includes spin–orbit coupling. Its distance from this cell's last filled level is our DFT code's, with r²SCAN's for PBEsol. A measurement from the Fermi level is higher by that level's height over the edge. An IAO charge is an atom's charge in our DFT code's intrinsic atomic orbitals, in HSE06, without the hole. Atoms keep their numbers in the clean stack. A depth counts from the plane that divides two layers, which an interface's own atoms can lie on either side of. Both interfaces are Si(001) under Si₄O₅N₂. Added atoms follow the last. A change is an atom's binding energy with the defect, less its own in the clean stack. Places in Å count from the defect's centre, with z across the layers. A size check is what a cell of twice the area, relaxed again, would add to a line's initial-state part, going by the potential at that atom in our DFT code's HSE06. The values don't include it.", "mean_lines_of_the_clean_stack": [{"line": "Si 2p", "layer": "Si", "inner_atoms": 81, "of_which_a_hole_counts_in_the_mean": 1, "shift_eV": "the zero", "Si 2p binding energy from the valence edge of Si, eV": {"HSE06": 99.16, "r²SCAN": 99.3, "PBEsol": 99.62}, "standard_deviation_of_their_initial_state_shifts_in_PBEsol_eV": 0.12, "slope_of_the_layer's_initial_state_shifts_along_z_in_PBEsol_eV_per_nm": 0.03, "part of the line that is screening by the other layers, in the continuum model, eV": 0.02}, {"line": "Si 2p", "layer": "amorphous Si₄O₅N₂", "inner_atoms": 14, "of_which_a_hole_counts_in_the_mean": 3, "shift_eV": {"HSE06": 3.64, "r²SCAN": 3.76, "PBEsol": 3.39}, "Si 2p binding energy from the valence edge of Si, eV": {"HSE06": 102.8, "r²SCAN": 103.06, "PBEsol": 103.01}, "standard_deviation_of_their_initial_state_shifts_in_PBEsol_eV": 0.24, "slope_of_the_layer's_initial_state_shifts_along_z_in_PBEsol_eV_per_nm": -0.26, "part of the line that is screening by the other layers, in the continuum model, eV": -0.2}, {"line": "N 1s", "layer": "amorphous Si₄O₅N₂", "inner_atoms": 5, "of_which_a_hole_counts_in_the_mean": 3, "shift_eV": "the zero", "N 1s binding energy from the valence edge of Si, eV": {"HSE06": 397.67, "r²SCAN": 397.91, "PBEsol": 398.19}, "standard_deviation_of_their_initial_state_shifts_in_PBEsol_eV": 0.24, "slope_of_the_layer's_initial_state_shifts_along_z_in_PBEsol_eV_per_nm": -0.26, "part of the line that is screening by the other layers, in the continuum model, eV": -0.27}], "the_same_atoms_in_the_clean_stack": [{"atom": "Si149", "place": "1.9 Å into the amorphous Si₄O₅N₂ from interface 1", "bonds_angstrom": {"H150": 1.465, "O197": 1.624, "N126": 1.738, "N128": 1.777}, "iao_charge": 1.38, "Si 2p shift, eV": {"HSE06": 2.69, "r²SCAN": 2.79, "PBEsol": 2.48}, "parts_of_PBEsol's_shift_eV": {"initial_state": 0.93, "final_state": 1.55}}, {"atom": "N131", "place": "0.4 Å into the amorphous Si₄O₅N₂ from interface 1", "bonds_angstrom": {"Si165": 1.691, "Si178": 1.712, "Si116": 1.75}, "bond_angles_degrees": [89, 122, 140], "iao_charge": -1.15, "N 1s shift, eV": {"HSE06": -0.87, "r²SCAN": -0.86, "PBEsol": -0.83}, "parts_of_PBEsol's_shift_eV": {"initial_state": -0.28, "final_state": -0.55}}, {"atom": "Si165", "place": "1.4 Å into the amorphous Si₄O₅N₂ from interface 1", "bonds_angstrom": {"O187": 1.616, "O203": 1.664, "N131": 1.691, "N126": 1.715}, "iao_charge": 1.67, "Si 2p shift, eV": {"HSE06": 3.01, "r²SCAN": 3.12, "PBEsol": 2.77}, "parts_of_PBEsol's_shift_eV": {"initial_state": 1.19, "final_state": 1.58}}], "with_the_defect": [{"charge": "+1", "net_spin_moment_mu_B": 0, "Fermi levels at which our DFT code's HSE06 has it lowest of the charges that stayed at the defect, in eV over the valence edge of Si where that layer comes nearest, in a gap of 1.13 eV": [0.0, 1.13], "place": "1.4 Å into the amorphous Si₄O₅N₂ from interface 1", "new_bonds_angstrom": {"N131–Si149": 1.89}, "atoms_with_a_hole": [{"atom": "Si149", "which": "0.0 Å from the defect's centre", "place": "1.4 Å into the amorphous Si₄O₅N₂ from interface 1", "bonds_angstrom": {"O197": 1.597, "N126": 1.69, "N128": 1.751, "N131": 1.891}, "iao_charge": 1.62, "Si 2p shift, eV": {"HSE06": 4.16, "r²SCAN": 4.2}, "change_eV": {"HSE06": 1.47, "r²SCAN": 1.41}, "size_check_eV": 0.02}, {"atom": "N131", "which": "1.9 Å from the defect's centre", "place": "0.5 Å into the amorphous Si₄O₅N₂ from interface 1", "bonds_angstrom": {"Si165": 1.78, "Si178": 1.79, "Si116": 1.83, "Si149": 1.891}, "iao_charge": -1.07, "N 1s shift, eV": {"HSE06": 1.13, "r²SCAN": 1.07, "PBEsol": 0.99}, "parts_of_PBEsol's_shift_eV": {"initial_state": 1.64, "final_state": -0.65}, "change_eV": {"HSE06": 2.0, "r²SCAN": 1.93, "PBEsol": 1.83}, "parts_of_PBEsol's_change_eV": {"initial_state": 1.92, "final_state": -0.09}, "size_check_eV": 0.02}, {"atom": "Si165", "which": "2.5 Å from the defect's centre", "place": "1.5 Å into the amorphous Si₄O₅N₂ from interface 1", "bonds_angstrom": {"O187": 1.59, "O203": 1.633, "N126": 1.717, "N131": 1.78}, "iao_charge": 1.69, "Si 2p shift, eV": {"HSE06": 4.2, "r²SCAN": 4.27, "PBEsol": 3.82}, "parts_of_PBEsol's_shift_eV": {"initial_state": 2.29, "final_state": 1.53}, "change_eV": {"HSE06": 1.18, "r²SCAN": 1.14, "PBEsol": 1.06}, "parts_of_PBEsol's_change_eV": {"initial_state": 1.09, "final_state": -0.03}, "size_check_eV": 0.03}], "near_atoms_angstrom": {"Si149": [0.0, 0.0, 0.0], "O197": [-1.35, -0.21, -0.83], "N126": [0.15, 1.54, 0.68], "N128": [0.81, -1.36, 0.75], "N131": [1.63, 0.33, -0.91], "Si178": [2.04, -1.34, -0.43], "Si165": [1.74, 1.81, 0.08], "Si111": [-1.96, -0.44, -2.4], "Si179": [1.28, -1.58, 2.38], "Si116": [1.68, -0.22, -2.65], "N136": [1.61, -1.87, -1.96], "O196": [0.29, -0.53, 3.1], "Si175": [-0.72, 2.54, 1.75], "O203": [2.77, 1.76, 1.35], "O215": [-2.3, 2.46, 1.44], "O187": [1.95, 2.95, -1.0], "O205": [-1.65, -3.28, -1.01]}, "PBEsol's initial-state changes of the near atoms' lines, with no hole, eV": {"Si149 2p": 1.52, "O197 1s": 1.03, "N126 1s": 0.93, "N128 1s": 0.74, "N131 1s": 1.92, "Si178 2p": 1.08, "Si165 2p": 1.09, "Si111 2p": 0.55, "Si179 2p": 0.5, "Si116 2p": 0.76, "N136 1s": 0.72, "O196 1s": 0.43, "Si175 2p": 0.49, "O203 1s": 0.8, "O215 1s": 0.45, "O187 1s": 0.73, "O205 1s": 0.29}}], "agreement_of_the_functionals_on_the_changes": {"margin": 0.1, "all methods": {"on_each_atom's_sign": {"agree": 3, "disagree": 0}, "on_each_pair's_order": {"agree": 3, "disagree": 0}}, "r²SCAN against HSE06": {"on_each_atom's_sign": {"agree": 3, "disagree": 0}, "on_each_pair's_order": {"agree": 3, "disagree": 0}, "mean_difference": -0.0567, "mean_absolute_difference_as_percent_of_the_mean_size": 3.7, "mean_absolute_difference_in_changes_between_atoms_as_percent_of_their_mean_size": 3.7}, "PBEsol against HSE06": {"on_each_atom's_sign": {"agree": 2, "disagree": 0}, "on_each_pair's_order": {"agree": 1, "disagree": 0}, "mean_difference": -0.145, "mean_absolute_difference_as_percent_of_the_mean_size": 9.1, "mean_absolute_difference_in_changes_between_atoms_as_percent_of_their_mean_size": 6.1}}, "median minutes for one hole on 32 CPUs, with each functional starting from the last one's orbitals": {"PBEsol": 3.7, "r²SCAN": 3.9, "HSE06": 15.8}, "run_times": ["single points of the ground state in VASP, in PBEsol, then r²SCAN, then HSE06, 2 runs (235 to 236 atoms): 1,578 to 1,782 s each on 32 vCPUs (AMD EPYC, Intel Xeon).", "single points with a core hole in VASP, in PBEsol, then r²SCAN, then HSE06, 13 runs (235 to 236 atoms): 1,089 to 2,112 s each on 32 vCPUs (AMD EPYC)."]}